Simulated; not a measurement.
{"formula": "Ag4Au5Sn", "space_group": "P4/mmm", "property": "Bader charges", "method": {"name": "r²SCAN, with Bader's analysis of the density", "program": "our DFT code", "known_error": "In our tests on over 100 crystals, our DFT code's and VASP's mean charges of an element differed by 0.01 e in the median, and by about 0.3 e at most, in perchlorates, where our DFT code's match a calculation with all the electrons."}, "notes": ["Sites are numbered by element in the order of the structure's list, and are given only where an element's atoms differ by 0.05 e or more.", "A Bader charge is not an oxidation state: in a salt it's usually smaller, and in an alloy it also counts how the atoms share the space.", "Our own script averages the atoms' charges, and gives any maximum of the density on a bond between two like atoms of a non-metal or metalloid to those atoms.", "Electrons between the atoms, as in an electride, count as an atom's unless the density has a maximum there.", "The values leave out spin–orbit coupling."], "values": {"mean_charges_e": {"Ag": 0.23, "Au": -0.33, "Sn": 0.73}, "charges_of_unlike_sites_e": {"Au1": -0.23, "Au2": -0.25, "Au3": -0.46}, "mean_basin_volumes_Å3": {"Ag": 16.1, "Au": 20.2, "Sn": 18.0}}, "structure": {"cell": {"a": 3.552, "c": 14.538}, "sites": [["Ag", "2g", 0, 0, 0.098], ["Ag", "2g", 0, 0, 0.2934], ["Au", "1c", 0.5, 0.5, 0], ["Au", "2h", 0.5, 0.5, 0.195], ["Au", "2h", 0.5, 0.5, 0.3922], ["Sn", "1b", 0, 0, 0.5]], "relaxed_in": "r²SCAN", "starting_structure": "a calculated one from the Alexandria database"}, "ground_state": {"method": "r²SCAN", "program": "our DFT code", "energy_above_hull_meV_per_atom": 58, "magnetic_order": "none"}, "run_times": {"this_property": ["Our DFT code, r²SCAN single point with Bader charges (10 atoms, 484 k-points): 25 s on 4 vCPUs (AMD EPYC)."]}}